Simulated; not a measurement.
{"formula": "BiCuS", "space_group": "P1", "property": "relaxed structure and formation energy", "method": {"name": "r²SCAN", "program": "dft", "known_error": "On compounds other than oxides and halides in our tests, it missed measured formation enthalpies by 0.06 eV per atom and volumes by 1.6% on average. Its competing phases and elements may have used any of our builds. Put on one zero, their energies agreed within 0.13 meV per atom in nine of ten, but about one magnetic run in fifty ended in another state."}, "notes": ["The values with spin–orbit coupling rest on a further run, with no atom moved. All the others leave it out. In our tests on four compounds of Pb, formation energies lay 0.12 eV per atom below measured enthalpies on average without the coupling, and 0.03 below with it.", "The hull is built from a list of measured and predicted phases of these elements, in the same method. Most of those were relaxed by a learned potential and then loosely by DFT, which in a few left the potential's cell as it was.", "In our tests the cohesive energies of 22 transition metals missed by 0.4 eV per atom on average, and a compound carries its elements' errors in proportion.", "Without spin–orbit coupling, which lowers free atoms of Tl, Pb, Bi and Po, the cohesive energy is too high.", "A label such as Bi1 counts that element's sites, in the structure's order.", "The formation energy is relative to rhombohedral Bi, fcc Cu and orthorhombic S₈.", "r²SCAN puts Cu's and Ag's filled d levels too high, so such a compound's gap is typically 0.6 to 1.1 eV too narrow, and can close."], "caution": "Some of these results are doubtful; see the notes after them.", "structure": {"cell": {"a": 4.073, "b": 5.818, "c": 6.306, "alpha": 82.97, "beta": 90.94, "gamma": 75.44}, "sites": [["Bi", "1a", 0, 0, 0], ["Bi", "1a", 0.4643, 0.0739, 0.6378], ["Cu", "1a", 0.3415, 0.5034, 0.2399], ["Cu", "1a", 0.8415, 0.5571, 0.7439], ["S", "1a", 0.3313, 0.5657, 0.5884], ["S", "1a", 0.86, 0.4411, 0.1035]], "relaxed_in": "r²SCAN", "before_relaxation": {"source": "a calculated one from the Alexandria database", "space_group": "P1", "cell": {"a": 4.08, "b": 5.709, "c": 6.402, "alpha": 79.89, "beta": 89.87, "gamma": 80.95}, "sites": [["Bi", "1a", 0, 0, 0], ["Bi", "1a", 0.482, 0.08, 0.6337], ["Cu", "1a", 0.4069, 0.513, 0.2359], ["Cu", "1a", 0.8807, 0.5676, 0.7354], ["S", "1a", 0.3763, 0.5982, 0.5714], ["S", "1a", 0.9191, 0.4538, 0.0959]]}}, "values": {"formation_energy_eV_per_atom": -0.166, "energy_above_hull_meV_per_atom": 75, "cohesive_energy_eV_per_atom": 3.21, "band_gap_eV": 0.0, "states_at_fermi_level_per_eV_per_atom": 0.09, "unenhanced_sommerfeld_coefficient_mJ_per_K2_per_mol_of_atoms": 0.22, "density_g_per_cm3": 7.06, "volume_Å3_per_atom": 23.9, "magnetic_order": "none", "formation_energy_with_spin_orbit_eV_per_atom": -0.145, "band_gap_with_spin_orbit_eV": 0.0, "states_at_fermi_level_with_spin_orbit_per_eV_per_atom": 0.19, "dimensions_of_bonding": 3, "is_polar": true, "nearest_neighbours_Å": {"Cu–S": 2.25, "Bi–S": 2.65}, "neighbours": {"Bi1": "2 S at 2.65 and 3.43 Å, 2 Bi at 3.05 Å and 3 Cu (1 at 3.07, 1 at 3.34 and 1 at 3.39 Å) [1 more S at 3.87 Å]", "Bi2": "2 S at 2.75 and 3.19 Å, 3 Cu (1 at 3.00, 1 at 3.25 and 1 at 3.42 Å) and 2 Bi at 3.05 Å", "Cu1": "3 S (1 at 2.25, 1 at 2.26 and 1 at 2.27 Å) and 2 Bi at 3.07 and 3.25 Å [CuS₃ trigonal plane]", "Cu2": "3 S (1 at 2.25, 1 at 2.27 and 1 at 2.28 Å) and 4 Bi at 3.00 to 3.42 Å [CuS₃ trigonal plane]", "S1": "3 Cu (1 at 2.25 and 2 at 2.27 Å) and 2 Bi at 2.75 and 3.19 Å", "S2": "3 Cu (1 at 2.25, 1 at 2.26 and 1 at 2.28 Å) and 2 Bi at 2.65 and 3.43 Å"}, "shortest_distances_of_other_pairs_Å": {"Cu–Cu": 3.64}, "lowest_mixture_of_other_formulas": [{"formula": "BiCuS2", "space_group": "Pnma", "share_of_atoms": 0.667, "formation_energy_eV_per_atom": -0.361, "structure_is_from": "the Materials Project"}, {"formula": "Bi", "share_of_atoms": 0.167}, {"formula": "Cu", "share_of_atoms": 0.167}], "energy_above_that_mixture_meV_per_atom": 75}, "notes_on_the_results": {"notes": ["DFT reaches this structure both by itself and after a learned potential has taken the relaxation's first steps. No distortion of lower symmetry was looked for, except any that an order of spins or orbitals brings, so the crystal may be unstable against one.", "The states at the Fermi level are averaged over about 0.1 eV. Its bands overlap so little that this average may be what gives it most of them, so they and the Sommerfeld coefficient are only rough.", "Through its 3 S, each Cu shares corners with 6 Cu (Cu–S–Cu 107 to 129°). That count leaves out Bi.", "Another structure of this formula, one built by analogy in space group Pnma, lies 1 meV per atom above the crystal, which counts as a tie, and has nearly the same volume.", "No lower state came from starting with parallel spins.", "It has no gap, as the valence and conduction bands overlap, by at least 0.07 eV.", "With spin–orbit coupling it has no gap, as the valence and conduction bands overlap by at least 0.41 eV. Without it there is none, as they overlap by at least 0.07 eV. The two overlaps come from different k-points, so a change in them needn't all be the coupling's."]}, "run_times": {"relaxation_and_ground_state": ["The learned potential PET-MAD, first guess at the structure, which DFT may not use (6 atoms): 10 s on 4 vCPUs (Intel Xeon).", "r²SCAN single point, 6 runs (6 atoms): from 11 s (240 k-points, light settings) to 2.1 min (648 k-points) on 4 vCPUs, summing to 4.3 min.", "r²SCAN relaxation, 2 runs (6 atoms): 80 s (270 k-points, 9 steps) and 82 s (112 k-points, 8 steps) on 4 vCPUs (Intel Xeon).", "r²SCAN single point with band energies (6 atoms, 350 k-points, bands at 797 k-points): 16 s on 16 vCPUs (AMD EPYC).", "r²SCAN single point with band energies (6 atoms, 350 k-points, bands at 38 k-points): 59 s on 4 vCPUs (Intel Xeon).", "r²SCAN single point with density of states (6 atoms, 140 k-points, 1,120-point k-mesh for the density of states): 58 s on 4 vCPUs (Intel Xeon 6975P-C).", "r²SCAN+SOC single point with density of states (6 atoms, 140 k-points, 1,120-point k-mesh for the density of states): 4 s on one H100 GPU.", "r²SCAN+SOC single point with band energies (6 atoms, 140 k-points, bands at 13 k-points): 84 s on 4 vCPUs (Intel Xeon).", "Together these used 47 vCPU-minutes and 4 s of an H100."]}}